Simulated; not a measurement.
{"formula": "C10H26Cl2MgN6O8", "space_group": "P-1", "property": "Bader charges", "method": {"name": "r²SCAN+rVV10, with Bader's analysis of the density", "program": "our DFT code", "known_error": "In our tests on over 100 crystals, our DFT code's and VASP's mean charges of an element differed by 0.01 e in the median, and by about 0.3 e at most, in perchlorates, where our DFT code's match a calculation with all the electrons."}, "notes": ["Sites are numbered by element in the order of the structure's list, and are given only where an element's atoms differ by 0.05 e or more.", "A Bader charge is not an oxidation state: in a salt it's usually smaller, and in an alloy it also counts how the atoms share the space.", "Our own script averages the atoms' charges, and gives any maximum of the density on a bond between two like atoms of a non-metal or metalloid to those atoms.", "The remaining notes are on the crystal's structure and ground state.", "In a crystal of molecules, the gap in r²SCAN+rVV10 was typically 35 to 45% narrower than by G₀W₀ in our tests."], "values": {"mean_charges_e": {"N": -1.32, "H": 0.39, "Mg": 1.78, "C": 0.77, "O": -1.29, "Cl": -0.76}, "charges_of_unlike_sites_e": {"H1": 0.14, "H2": 0.63, "H3": 0.64, "H4": 0.6, "H5": 0.61, "H6": 0.61, "H7": 0.09, "H8": 0.08, "H9": 0.07, "H10": 0.61, "H11": 0.06, "H12": 0.47, "H13": 0.49, "C1": 0.45, "C2": 1.91, "C3": 0.04, "C4": 1.15, "C5": 0.32}, "mean_basin_volumes_Å3": {"N": 13.8, "H": 3.8, "Mg": 4.5, "C": 7.8, "O": 17.9, "Cl": 34.3}}, "structure": {"cell": {"a": 7.446, "b": 7.473, "c": 10.121, "alpha": 104.09, "beta": 93.72, "gamma": 116.58}, "sites": [["N", "2i", 0.1209, 0.8455, 0.6071], ["N", "2i", 0.1137, 0.3298, 0.608], ["N", "2i", 0.438, 0.8656, 0.6277], ["H", "2i", 0.0282, 0.4713, 0.7765], ["H", "2i", 0.1392, 0.863, 0.7817], ["H", "2i", 0.1148, 0.0056, 0.2553], ["H", "2i", 0.1596, 0.8454, 0.1469], ["H", "2i", 0.239, 0.8337, 0.9162], ["H", "2i", 0.2851, 0.4072, 0.0722], ["H", "2i", 0.3142, 0.6359, 0.3571], ["H", "2i", 0.3222, 0.2477, 0.6887], ["H", "2i", 0.3201, 0.4729, 0.7963], ["H", "2i", 0.3883, 0.2694, 0.0239], ["H", "2i", 0.4358, 0.4902, 0.6485], ["H", "2i", 0.4787, 0.9716, 0.7236], ["H", "2i", 0.4521, 0.1625, 0.412], ["Mg", "1a", 0, 0, 0], ["C", "2i", 0.0212, 0.6184, 0.3326], ["C", "2i", 0.0642, 0.2162, 0.468], ["C", "2i", 0.2076, 0.6769, 0.4063], ["C", "2i", 0.2564, 0.7976, 0.5478], ["C", "2i", 0.3112, 0.3887, 0.69], ["O", "2i", 0.0646, 0.902, 0.1612], ["O", "2i", 0.1262, 0.8489, 0.8765], ["O", "2i", 0.1948, 0.1755, 0.4163], ["O", "2i", 0.2803, 0.2746, 0.0723], ["Cl", "2i", 0.3669, 0.7316, 0.0746]], "relaxed_in": "r²SCAN+rVV10", "starting_structure": "a measured one from the Crystallography Open Database"}, "ground_state": {"method": "r²SCAN+rVV10", "program": "our DFT code", "energy_above_hull_meV_per_atom": 100, "magnetic_order": "none"}, "notes_on_the_results": {"notes": ["The remaining notes are on the crystal's structure and ground state.", "Its volume ends 11% smaller and its cell's b ends 6% shorter than in the measured structure from which it began. The calculation leaves out thermal and zero-point expansion."]}, "run_times": {"this_property": ["Our DFT code, r²SCAN+rVV10 single point with Bader charges (53 atoms, 90 k-points): 27 s on 16 vCPUs (AMD EPYC)."]}}